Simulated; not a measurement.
{"formula": "Ba2P6O17", "space_group": "P2_1/c", "property": "relaxed structure and formation energy", "method": {"name": "r²SCAN", "program": "dft", "known_error": "On oxides and halides in our tests, it missed measured formation enthalpies by 0.07 eV per atom and volumes by 1% on average. Its competing phases and elements may have used any of our builds. Put on one zero, their energies agreed within 0.13 meV per atom in nine of ten, but about one magnetic run in fifty ended in another state."}, "notes": ["The hull is built from a list of measured and predicted phases of these elements, in the same method. Most of those were relaxed by a learned potential and then loosely by DFT, which in a few left the potential's cell as it was.", "A label such as P1 counts that element's sites, in the structure's order.", "The formation energy is relative to bcc Ba, black P (measured enthalpies usually start from red P or else from white P, which lies higher) and O₂ molecules.", "The relaxed crystal is itself among the listed phases, one from the Materials Project.", "The gap in r²SCAN is typically 20 to 30% too narrow, by our tests."], "structure": {"cell": {"a": 6.47, "b": 18.631, "c": 8.001, "beta": 109.55}, "sites": [["Ba", "4e", 0.4178, 0.0773, 0.6536], ["P", "4e", 0.0159, 0.0314, 0.188], ["P", "4e", 0.158, 0.6819, 0.0269], ["P", "4e", 0.1859, 0.671, 0.4082], ["O", "2a", 0, 0, 0], ["O", "4e", 0.0139, 0.1177, 0.1495], ["O", "4e", 0.0396, 0.1364, 0.5252], ["O", "4e", 0.0712, 0.7373, 0.4605], ["O", "4e", 0.1851, 0.5126, 0.2729], ["O", "4e", 0.2408, 0.6943, 0.2401], ["O", "4e", 0.239, 0.0158, 0.3157], ["O", "4e", 0.3529, 0.6656, 0.9774], ["O", "4e", 0.3805, 0.6448, 0.5492]], "relaxed_in": "r²SCAN", "before_relaxation": {"source": "a calculated one from the Alexandria database", "space_group": "P2_1/c", "cell": {"a": 6.488, "b": 18.983, "c": 8.073, "beta": 109.2}, "sites": [["Ba", "4e", 0.4169, 0.08, 0.6512], ["P", "4e", 0.018, 0.0309, 0.1883], ["P", "4e", 0.157, 0.6853, 0.0257], ["P", "4e", 0.1926, 0.6687, 0.4083], ["O", "2a", 0, 0, 0], ["O", "4e", 0.0099, 0.1163, 0.1495], ["O", "4e", 0.0471, 0.1432, 0.5289], ["O", "4e", 0.0799, 0.7329, 0.4693], ["O", "4e", 0.179, 0.51, 0.2673], ["O", "4e", 0.2431, 0.6942, 0.2401], ["O", "4e", 0.2443, 0.0169, 0.3127], ["O", "4e", 0.3504, 0.6678, 0.9739], ["O", "4e", 0.3895, 0.6408, 0.5431]]}}, "values": {"formation_energy_eV_per_atom": -2.545, "energy_above_hull_meV_per_atom": 28, "cohesive_energy_eV_per_atom": 5.45, "band_gap_eV": 6.02, "gap_is_direct": false, "least_direct_gap_eV": 6.07, "density_g_per_cm3": 2.68, "volume_Å3_per_atom": 18.18, "magnetic_order": "none", "dimensions_of_bonding": 3, "is_polar": false, "nearest_neighbours_Å": {"P–O": 1.46, "Ba–O": 2.56}, "neighbours": {"Ba": "6 O at 2.56 to 2.80 Å [BaO₆ octahedron, angles 76 to 106°]", "P1, P2 and P3": "4 O at 1.46 to 1.64 Å", "O1": "2 P at 1.58 Å (180° apart)", "O2, O4 and O6": "2 P at 1.56 to 1.64 Å (129 to 141° apart)", "O3, O5, O8 and O9": "1 P at 1.46 to 1.48 Å and 1 Ba at 2.56 to 2.65 Å", "O7": "1 P at 1.49 Å and 2 Ba at 2.76 and 2.80 Å"}, "lowest_mixture_of_other_formulas": [{"formula": "BaP4O11", "space_group": "P2_1/c", "share_of_atoms": 0.64, "formation_energy_eV_per_atom": -2.469, "structure_is_from": "the Materials Project"}, {"formula": "BaP2O6", "space_group": "P2_1/c", "share_of_atoms": 0.36, "formation_energy_eV_per_atom": -2.737, "structure_is_from": "the Materials Project"}], "energy_above_that_mixture_meV_per_atom": 21}, "notes_on_the_results": {"notes": ["DFT reaches this structure both by itself and after a learned potential has taken the relaxation's first steps. No distortion of lower symmetry was looked for, except any that an order of spins or orbitals brings, so the crystal may be unstable against one.", "Through its 6 O, Ba shares an edge with 1 Ba, and corners with 6 P. Through its 4 O, P1 shares corners with 3 Ba and 2 P (P–O–P 129 to 180°). Through its 4 O, P2 shares corners with 2 Ba and 2 P (P–O–P 132 to 141°). Through its 4 O, P3 shares corners with 1 Ba and 3 P (P–O–P 129 to 141°).", "The crystal lies 28 meV per atom above another structure of this formula, one from the Materials Project in space group P2_1. That structure has a formation energy of −2.573 eV per atom and 14.2 Å³ per atom, and is listed with 50 atoms in its primitive cell. On its own mesh of k-points, that structure's gap is 6.3 eV in r²SCAN.", "No moments survive from a start with parallel spins.", "The band gap is indirect, from the zone-boundary point k = (0, 0.5, 0.5) to Γ. The least direct gap lies at Γ. Here k is in the reciprocal axes of the conventional cell."]}, "run_times": {"relaxation_and_ground_state": ["The learned potential PET-MAD, first guess at the structure, which DFT may not use (50 atoms): 24 s on 4 vCPUs (AMD EPYC).", "r²SCAN single point, 3 runs (50 atoms): from 17 s (10 k-points, spin-polarised) to 25 s (40 k-points) on 16 vCPUs (AMD EPYC), summing to 63 s.", "r²SCAN relaxation, 2 runs (50 atoms, 10 k-points): 27 s (9 steps) and 30 s (8 steps) on 16 vCPUs (AMD EPYC).", "r²SCAN single point with band energies, 2 runs (50 atoms, 10 k-points): 23 s (bands at 15 k-points) and 25 s (bands at 43 k-points) on 16 vCPUs.", "Together these used 46 vCPU-minutes."]}}